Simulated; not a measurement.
{"material": "amorphous Hf₀.₈Mg₀.₂O₁.₈ on monolayer MoSe₂", "family": "amorphous insulators on monolayer channels", "design": {"channel": "MoSe2", "host": "Hf", "guest": "Mg", "share": 0.2, "nitrogen": 0}, "what": "one cell of amorphous Hf₀.₈Mg₀.₂O₁.₈", "formula": "Hf28Mg7O63", "method": "Quenched from the melt with the learned potential PET-MAD, which also gave the vibrations, and relaxed with its cell in r²SCAN (our DFT code). The gap with vibrations is from one snapshot, so its difference from the gap at rest is noisy. A gap is at Γ. It passes over one filled level for every 20 anions, and up to as many empty ones that are spread over fewer than ten atoms. The optical permittivity is from r²SCAN in VASP.", "check_against_measurements": {"summary": "This method failed its check, against 20 barriers for holes by photoemission on MoS₂ and WS₂ of one or more layers. A change of insulator was 1.31 eV off (root mean square), where 0.5 was allowed and predicting no change gives 1.28. The values were 1.0 eV off, and the worst, one each of TiO₂ and ZnO, 2.5 eV. Three changes of channel on silica were 0.95 eV off, against 0.57. Six conduction edges by internal photoemission were from 0.4 eV too low to 1.4 eV too high. These figures are from before hydrogen was tethered to the anions in the melt. The channel's gap, which the barrier for electrons subtracts, is unchecked, as are the density, the permittivity and the bonds.", "properties": {}}, "caveats": ["By our own rule, a cell is partly crystallised if its cations' strongest Bragg peak is over half a perfect crystal's. Glassy ones have 0.15 to 0.4 of it, and some lie between.", "The hybrid's gaps of these glasses can miss those of real films by about 2 eV either way. Silica's is 9.9 eV against a measured 8.9 (Afanas'ev and Stesmans, 2000)."], "quench_ps": 13.8, "partly_crystallised": true, "density_g_cm3": 8.116, "optical_permittivity_zz": 3.843, "gap_ev": {"r2scan": 4.662, "hse06": 5.754, "dielectric_dependent_pbe0": 6.606, "dielectric_dependent_pbe0_with_vibrations": 6.372}, "cations": {"Hf": {"anions_around": 6.214, "median_bond_angstrom": 2.098}, "Mg": {"anions_around": 4.857, "median_bond_angstrom": 2.056}}, "largest_force_left_ev_angstrom": 0.055, "structure_from_learned_potential": {"lattice_angstrom": [[10.836, 0.0, 0.0], [0.0, 10.836, 0.0], [0.0, 0.0, 10.836]], "sites_fractional": [["O", 0.5583, 0.9305, 0.0077], ["Hf", 0.0484, 0.4892, 0.3937], ["Hf", 0.182, 0.4333, 0.1183], ["O", 0.9139, 0.8925, 0.2337], ["Hf", 0.2405, 0.5424, 0.6616], ["Hf", 0.8796, 0.8051, 0.8521], ["O", 0.6606, 0.1507, 0.8927], ["O", 0.6848, 0.2619, 0.4231], ["Mg", 0.8372, 0.4453, 0.2389], ["O", 0.2077, 0.5036, 0.2999], ["O", 0.223, 0.2505, 0.1724], ["O", 0.4143, 0.9913, 0.8363], ["O", 0.8818, 0.7432, 0.5744], ["O", 0.1063, 0.0382, 0.2153], ["Mg", 0.8774, 0.9749, 0.4151], ["Hf", 0.1987, 0.157, 0.002], ["O", 0.3603, 0.2217, 0.9278], ["O", 0.2295, 0.6061, 0.073], ["O", 0.8589, 0.4522, 0.4367], ["Hf", 0.5514, 0.8039, 0.8654], ["O", 0.1852, 0.8336, 0.1798], ["Hf", 0.5386, 0.2414, 0.5482], ["O", 0.7229, 0.7504, 0.9559], ["O", 0.1264, 0.3567, 0.9569], ["O", 0.4471, 0.2543, 0.3804], ["O", 0.2135, 0.1323, 0.3863], ["O", 0.8809, 0.1547, 0.3366], ["O", 0.578, 0.0634, 0.6194], ["O", 0.3941, 0.7459, 0.9458], ["Hf", 0.0109, 0.9457, 0.0821], ["O", 0.9198, 0.3826, 0.6617], ["Hf", 0.6942, 0.1609, 0.2651], ["O", 0.3441, 0.0469, 0.0945], ["Hf", 0.7345, 0.5461, 0.9371], ["O", 0.7267, 0.32, 0.1687], ["O", 0.7943, 0.5611, 0.1086], ["O", 0.187, 0.7521, 0.4123], ["Hf", 0.0809, 0.7875, 0.5859], ["Hf", 0.2617, 0.6806, 0.2502], ["O", 0.9661, 0.7624, 0.0258], ["O", 0.7084, 0.2611, 0.6492], ["Hf", 0.1806, 0.9334, 0.3539], ["Hf", 0.8484, 0.2672, 0.516], ["O", 0.3729, 0.4341, 0.1048], ["Hf", 0.8639, 0.7198, 0.1796], ["Mg", 0.3006, 0.8743, 0.0348], ["O", 0.757, 0.0812, 0.1179], ["Hf", 0.5382, 0.3918, 0.1772], ["O", 0.8541, 0.6136, 0.7964], ["O", 0.1578, 0.9712, 0.9596], ["Hf", 0.5212, 0.5504, 0.491], ["Mg", 0.1339, 0.9906, 0.7775], ["O", 0.2303, 0.9354, 0.6289], ["O", 0.1445, 0.1685, 0.8114], ["O", 0.542, 0.739, 0.4605], ["O", 0.9988, 0.1579, 0.0581], ["Hf", 0.3825, 0.1213, 0.2743], ["Hf", 0.4053, 0.9832, 0.6587], ["O", 0.7358, 0.8902, 0.7465], ["Mg", 0.3096, 0.2912, 0.7734], ["O", 0.4294, 0.7342, 0.2247], ["O", 0.5187, 0.2075, 0.1451], ["Mg", 0.2078, 0.2321, 0.5382], ["O", 0.3637, 0.1785, 0.6292], ["Hf", 0.5522, 0.8464, 0.3125], ["O", 0.8693, 0.9633, 0.9556], ["Hf", 0.8629, 0.5594, 0.613], ["Hf", 0.4125, 0.5601, 0.9561], ["O", 0.5029, 0.4062, 0.6043], ["Hf", 0.7435, 0.0923, 0.7196], ["Hf", 0.0602, 0.2056, 0.2789], ["Hf", 0.6846, 0.7968, 0.5798], ["O", 0.5634, 0.495, 0.3239], ["O", 0.3413, 0.5695, 0.517], ["O", 0.5681, 0.6159, 0.8494], ["O", 0.0401, 0.9343, 0.471], ["Hf", 0.0177, 0.3124, 0.8056], ["O", 0.0547, 0.3009, 0.4484], ["O", 0.0089, 0.871, 0.7416], ["Hf", 0.4958, 0.1032, 0.9776], ["O", 0.8953, 0.1704, 0.817], ["O", 0.5151, 0.8256, 0.6808], ["O", 0.5609, 0.0341, 0.2874], ["O", 0.8611, 0.0899, 0.5754], ["Hf", 0.8229, 0.2023, 0.9894], ["O", 0.1895, 0.7021, 0.7132], ["O", 0.1691, 0.3633, 0.6749], ["O", 0.3358, 0.4807, 0.8137], ["O", 0.9592, 0.616, 0.2926], ["O", 0.6844, 0.6019, 0.5859], ["O", 0.0132, 0.3825, 0.2181], ["O", 0.7126, 0.9015, 0.4369], ["Mg", 0.7216, 0.914, 0.0671], ["O", 0.3679, 0.951, 0.3623], ["O", 0.0588, 0.5777, 0.5586], ["O", 0.8477, 0.3807, 0.9269], ["O", 0.6921, 0.7929, 0.205], ["O", 0.5789, 0.4682, 0.0156]]}, "structure_after_r2scan": {"lattice_angstrom": [[10.558, 0.176, 0.005], [0.176, 11.121, -0.149], [0.005, -0.149, 10.766]], "sites_fractional": [["O", 0.5551, 0.9225, 0.0209], ["Hf", 0.0488, 0.4854, 0.3871], ["Hf", 0.1814, 0.4327, 0.1153], ["O", 0.8826, 0.9052, 0.2137], ["Hf", 0.243, 0.5376, 0.6627], ["Hf", 0.8847, 0.8047, 0.8507], ["O", 0.6575, 0.1518, 0.8756], ["O", 0.668, 0.2669, 0.4184], ["Mg", 0.8301, 0.4475, 0.2333], ["O", 0.2112, 0.5067, 0.2963], ["O", 0.2206, 0.2498, 0.1743], ["O", 0.4303, 0.9909, 0.8427], ["O", 0.8846, 0.7357, 0.5819], ["O", 0.0842, 0.0313, 0.2314], ["Mg", 0.8703, 0.9781, 0.4071], ["Hf", 0.2056, 0.1565, 0.0004], ["O", 0.3719, 0.2148, 0.936], ["O", 0.2236, 0.6023, 0.0713], ["O", 0.8543, 0.452, 0.4303], ["Hf", 0.5479, 0.8059, 0.8681], ["O", 0.1794, 0.8367, 0.1827], ["Hf", 0.5328, 0.2431, 0.5594], ["O", 0.7265, 0.751, 0.9536], ["O", 0.1283, 0.3519, 0.9547], ["O", 0.4095, 0.2491, 0.4123], ["O", 0.2072, 0.123, 0.3887], ["O", 0.8744, 0.1598, 0.3301], ["O", 0.5826, 0.0609, 0.6116], ["O", 0.3882, 0.7497, 0.9456], ["Hf", 0.0148, 0.9446, 0.0803], ["O", 0.915, 0.3805, 0.6574], ["Hf", 0.6926, 0.1651, 0.2601], ["O", 0.3467, 0.0494, 0.1038], ["Hf", 0.7385, 0.5523, 0.9316], ["O", 0.7303, 0.3184, 0.1564], ["O", 0.8083, 0.5644, 0.102], ["O", 0.1972, 0.7553, 0.4162], ["Hf", 0.0824, 0.7814, 0.5848], ["Hf", 0.2553, 0.6819, 0.2485], ["O", 0.9744, 0.7653, 0.0242], ["O", 0.7089, 0.2562, 0.6484], ["Hf", 0.1794, 0.9346, 0.363], ["Hf", 0.8412, 0.2704, 0.5119], ["O", 0.3725, 0.4314, 0.0934], ["Hf", 0.8684, 0.7202, 0.1769], ["Mg", 0.3108, 0.8803, 0.0479], ["O", 0.7137, 0.092, 0.0904], ["Hf", 0.54, 0.3955, 0.168], ["O", 0.8677, 0.6106, 0.7986], ["O", 0.1644, 0.9756, 0.9606], ["Hf", 0.525, 0.5474, 0.4921], ["Mg", 0.1312, 0.9951, 0.7746], ["O", 0.2351, 0.9373, 0.6262], ["O", 0.15, 0.1678, 0.8131], ["O", 0.5456, 0.7299, 0.4556], ["O", 0.9933, 0.1568, 0.064], ["Hf", 0.3834, 0.1192, 0.2844], ["Hf", 0.4112, 0.9883, 0.6638], ["O", 0.7393, 0.8909, 0.744], ["Mg", 0.3093, 0.2934, 0.7879], ["O", 0.4237, 0.7366, 0.2206], ["O", 0.5101, 0.2172, 0.1675], ["Mg", 0.2314, 0.243, 0.5262], ["O", 0.3676, 0.179, 0.647], ["Hf", 0.5502, 0.8441, 0.317], ["O", 0.8692, 0.9622, 0.955], ["Hf", 0.8684, 0.556, 0.6146], ["Hf", 0.4104, 0.5681, 0.9581], ["O", 0.5031, 0.4104, 0.6076], ["Hf", 0.7493, 0.0857, 0.7109], ["Hf", 0.0592, 0.2059, 0.2747], ["Hf", 0.686, 0.7905, 0.5802], ["O", 0.5616, 0.4899, 0.3205], ["O", 0.3425, 0.5713, 0.518], ["O", 0.5684, 0.6206, 0.8476], ["O", 0.0288, 0.9192, 0.4686], ["Hf", 0.0168, 0.3104, 0.8018], ["O", 0.0609, 0.3049, 0.4419], ["O", 0.0112, 0.8743, 0.7401], ["Hf", 0.5142, 0.0977, 0.9907], ["O", 0.901, 0.1663, 0.812], ["O", 0.5154, 0.8266, 0.6801], ["O", 0.5708, 0.0346, 0.2921], ["O", 0.866, 0.0963, 0.5627], ["Hf", 0.8194, 0.2048, 0.9818], ["O", 0.189, 0.6962, 0.7146], ["O", 0.1719, 0.3632, 0.6772], ["O", 0.3368, 0.481, 0.8194], ["O", 0.9651, 0.6271, 0.2979], ["O", 0.6854, 0.5995, 0.5924], ["O", 0.0102, 0.386, 0.2157], ["O", 0.7129, 0.8922, 0.4402], ["Mg", 0.727, 0.9138, 0.0807], ["O", 0.3747, 0.9502, 0.3653], ["O", 0.0633, 0.5707, 0.5558], ["O", 0.8486, 0.3767, 0.919], ["O", 0.6868, 0.7794, 0.2055], ["O", 0.5834, 0.4807, 0.0159]]}, "run_times": ["r²SCAN and HSE06 on the channel in our DFT code, 2 runs (3 to 12 atoms): 10 to 58 s each on 16 vCPUs (AMD EPYC).", "melt, quench and vibrations of the glass with PET-MAD, 6 runs (98 atoms): 1,162 to 2,651 s each on 4 vCPUs (AMD EPYC, Intel Xeon).", "r²SCAN relaxation of the glass in our DFT code, 6 runs (98 atoms): 187 to 298 s each on 16 vCPUs (AMD EPYC).", "levels of the glass in our DFT code, once with HSE06 and twice with dielectric-dependent PBE0, 6 runs (98 atoms): 358 to 426 s each on 16 vCPUs (AMD EPYC).", "melt and quench of the film with PET-MAD, 16 runs (138 atoms): 1,072 to 2,748 s each on 4 vCPUs (AMD EPYC, Intel Xeon).", "relaxation of the sheet on the film with PET-MAD and D3, 16 runs (174 atoms): 331 to 861 s each on 4 vCPUs (AMD EPYC, Intel Xeon).", "r²SCAN+rVV10 relaxation of the stack in our DFT code, 16 runs (174 atoms): 94 to 286 s each on 16 vCPUs (AMD EPYC, Intel Xeon)."]}